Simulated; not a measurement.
{"film": "amorphous In–Ga–Zn oxide (In:Ga:Zn = 2:1:3)", "defect": "one added H", "series": "Added H atoms in amorphous In–Ga–Zn oxide (In:Ga:Zn = 2:1:3), from site to site", "method": "Plane-wave PAW DFT in our DFT code, at the one k-point (¼, ¼, ¼) and at the film's own fixed lattice. r²SCAN found the structures, with the middle of a smooth cutoff at 330 eV in the searches and then at 540 eV. HSE06, DD-PBE0 and HISS are single points at those structures, at 510 eV. DD-PBE0 has 1/ε∞ = 0.26 of exact exchange, by the film's calculated ε∞, and HISS is a double range-separated hybrid. An even number of electrons was relaxed without spin, and then tested for a lower magnetic state in r²SCAN, but in the hybrids only at saddles with a narrow gap. \"HSE06, relaxed\" is no single point, but has each structure converged again in HSE06. At each charge DFT relaxed starting structures about the site, and for a full shell that stayed there a learned potential proposed more. The lowest form at the site was taken, which needn't be the lowest in the cell. Where hops were searched, it then settled, step by step, into any lower minimum that it reaches with its electrons kept, either over less than 0.2 eV or, if that minimum is no hop away, by a way no higher than its lowest hop. Values are for the settled form unless they say otherwise. H was searched throughout one sphere, of radius 3.5 Å about an O, so its forms lie at different places. At +1 it's a hydroxyl. At −1 it was searched as H⁻ on metal, and separately as a hydroxyl beside two electrons that metals trap within 4.2 Å of the H, and a level takes the lower of those in each method unless it says otherwise. That second search mostly began by drawing two metals together as the O between them made way. It had no learned potential, hops or settling, so how fast its form arises is unknown, and charge 0 wasn't started from it. A hop moves an O or H by over 1.5 Å to another site, or changes what an H is bonded to. It keeps any trapped electrons at every minimum and saddle on its way, and in r²SCAN has a barrier back of at least 0.15 eV. Its barrier is r²SCAN's highest saddle over the start, with no zero-point energy or correction for images. Where it has several, those within 0.1 eV of that one were tested too, and some lower ones, as where its prefactor is large. Its rate adds the waiting time over any of them that lengthens the wait by a quarter or more in some method. An untested one may still be the slowest. A rate is along that one way, and counts no time in any minimum but the start. A hop's end may fall further. A single hop may be undone, so these aren't the activation energies of diffusion. Climbing-image nudged elastic bands (NEBs) ran towards the likeliest neighbouring minima. A saddle was sought at each hump, and any that converged was relaxed down both sides, until saddles, or NEBs with no hump, joined the two ends, or a few rounds had run. The lowest hops found are given, with each sort of end in turn. Rates are from harmonic transition-state theory with quantum modes and no thermal expansion, times Skodje and Truhlar's tunnelling factor for a parabolic barrier. A prefactor is one saddle's rate divided by exp(−barrier/kT), so it includes the zero-point energy, which the barrier leaves out. Every method's rate has r²SCAN's prefactor, in which any other mode within 15 cm⁻¹ of zero counts as 15. The modes are the whole cell's, at the lower cutoff. Structures and charges are r²SCAN's. In, Ga and Zn count as bonded to O within 2.65, 2.35 and 2.5 Å, and to H within 2.45, 2.2 and 2.25. A bond to O is broken or made if it passes that by 0.15 Å on both sides. Coordinates are in Å from the O, the vacant site, the H or the middle of two H.", "film's_making": "The film is modelled by 7 cubic, periodic and stoichiometric cells of 162 atoms, with no surface and no hydrogen of their own. A learned potential cooled each from a melt, at 10 K/ps from 1,900 to 700 K, at no pressure. 3 more of this film's cells were dropped for beginning to crystallise. r²SCAN relaxed the cells to zero pressure, though a cube keeps a shear stress of about 1 GPa, and aged them: it put a vacancy (neutral, and +2) or a proton at each O, or a hydride beside each metal atom, relaxed, undid that and relaxed again, and kept any form that was over 0.04 eV lower with no O–O or metal–metal bond. A wider search can still find lower ones. A sputtered or ALD film isn't made so, and its structure may differ.", "known_errors": "At 34 sites r²SCAN's search was repeated with twice the effort and another seed. Of their 50 lowest barriers, 37 stayed within 0.05 eV. The rest moved by a median of 24%, and three several-fold, mostly as the defect began in another form. At the full cutoff and with opposite finite differences, 12 hops' r²SCAN prefactors moved by 0.08 of a decade (root mean square; 20%), but the harmonic approximation itself wasn't tested. Converged again in cells eight times as large, in r²SCAN at the lower cutoff, 61 barriers moved by 0.10 eV (root mean square; 12% of their mean), and most where the defect rearranges the film widely. Nine more had saddles whose filled level lay over r²SCAN's conduction edge or within 0.3 eV of it, and at least four of those ionised. Even with their electrons kept at the defect, the nine fell by 25% on average (17% in HSE06 at those structures), and two by over 75%. At the same structures, 31 r²SCAN barriers differed in VASP by 0.05 eV (root mean square; 6%). Against the RPA at the same structures, 36 barriers of defects with H were on average 12% lower in r²SCAN, and 7 to 8% in HSE06 and DD-PBE0, while HISS's scattered by 12%. For 24 of bare vacancies, the root mean square difference was 5% in HSE06 and DD-PBE0, 10% in r²SCAN and 14% in HISS. ", "lab_check": "We found no measurement of single hops in a film, or of H⁻'s, so only H⁺'s long-range diffusion was tested. For H⁺ in crystalline In₂O₃, HSE06's diffusivity at 450 °C was 6 times the measured one, within our bar of 30 times, but its activation energy was 44% (0.21 eV) too high, which misses our bar of 25%. In amorphous InGaZnO₄, HSE06's diffusivity (a geometric mean of eight cells) was off from four measured ones by a factor of 12 (from the logarithms' root mean square), within the bar of 30, being about 12 times too low at 100 °C and 19 times too high at 400. Its activation energy was 54% (0.44 eV) over the slope through those four, which misses the bar of 25%, and the other methods' were 46 to 68% over. The search was widened after the first comparison, in which HSE06 had a factor of 14 and 61%. The four are from one study, by way of a later paper's figure, of films rich in H whose ratio we took to be 1:1:1, and don't lie on one line: deuterium's slope up to 200 °C is 0.89 eV, and H's from 300 °C is 1.29. In crystalline ZnO, where we set no bar as measured slopes disagree, HSE06's diffusivity at 300 °C was about 85 times two measured ones, which traps may lower. Models of films' anneals and transistors' drift that were built on like calculations have missed their tests against measurements.", "cell": {"atoms": "In24 Ga12 Zn36 O90", "side_Å": 12.56, "film's_density_g/cm³": 6.06}, "site": "cell 1, site 112, an O that was chosen at random, apart from its cell's others", "charges": [{"charge": "+1", "start": {"hydrogen_is": "a hydroxyl", "hydrogen": [{"nearest_O_Å": 0.984, "next_O_Å": 1.78, "between_those_O_Å": 2.76, "nearest_O's_metals": "Ga at 1.90 Å (4 O), In at 2.61 Å (6 O)", "Bader_charge_e": 0.59}]}, "search": "16 relaxations at neighbouring places, 33 NEBs and 31 saddles, after pooling with another search in this cell", "hops": [{"hop": "the proton moves to another O", "saddles_on_the_way": 2, "at_the_highest": "a rearrangement on the way", "H_moves_Å": [0.8], "film's_change": {"furthest_move": "O by 1.20 Å", "move_over_0.5_Å": "3 O and 3 Zn", "bonds_broken": "3 In–O and 4 Zn–O", "bonds_made": "1 Ga–O and 4 Zn–O"}, "saddle": {"its_unstable_mode_moves_most": "O", "hydrogen": [{"nearest_O_Å": 1.01, "next_O_Å": 1.62, "between_those_O_Å": 2.62, "nearest_O's_metals": "Ga at 2.12 Å (5 O), In at 2.19 Å (6 O), In at 2.27 Å (5 O)", "Bader_charge_e": 0.61}], "moving_O's_metals": "Ga at 1.82 Å (5 O), Zn at 1.94 Å (5 O), Zn at 2.22 Å (5 O)", "atoms_within_3.5_Å_of_the_moving_O_xyz": "O 0.00 0.00 0.00; Ga 0.42 0.92 1.52; Zn 0.33 -1.45 -1.24; Zn -2.17 0.46 0.04; O -2.05 -0.79 -1.41; Zn -0.64 2.20 -1.33; Zn -1.00 -2.20 1.10; O -1.61 1.10 1.81; O 2.51 0.86 1.17; O 2.28 -1.92 -0.66; O 0.43 0.05 3.17; O 0.53 2.75 1.67; O 0.76 -2.69 1.76; O 0.82 2.14 -2.43; O -2.28 2.42 -0.61; O 0.62 -1.38 -3.15; H 2.90 1.74 0.88", "imaginary_wavenumber_cm⁻¹": 165}, "end": {"hydrogen_is": "a hydroxyl", "hydrogen": [{"nearest_O_Å": 1.014, "next_O_Å": 1.58, "between_those_O_Å": 2.59, "nearest_O's_metals": "Ga at 2.13 Å (5 O), In at 2.13 Å (6 O), In at 2.26 Å (5 O)", "Bader_charge_e": 0.61}]}, "end_over_the_start_eV": {"r²SCAN": 0.04, "HSE06": -0.03, "DD-PBE0": -0.02, "HISS": -0.02, "HSE06, relaxed": -0.03}, "barrier_eV": {"r²SCAN": 0.62, "HSE06": 0.66, "DD-PBE0": 0.67, "HISS": 0.8, "HSE06, relaxed": 0.66}, "barrier's_range_across_methods": {"eV": 0.18, "percent_of_their_mean": 27}, "zero-point_change_eV": -0.05, "rates": {"100 °C": {"prefactor_THz": 230.0, "log10_of_the_rate_per_second": {"r²SCAN": 6.0, "HSE06": 5.4, "DD-PBE0": 5.3, "HISS": 3.5, "HSE06, relaxed": 5.5}, "range_in_decades": 2.5, "H's_rate_over_D's": 1.1}, "250 °C": {"prefactor_THz": 190.0, "log10_of_the_rate_per_second": {"r²SCAN": 8.3, "HSE06": 7.9, "DD-PBE0": 7.8, "HISS": 6.6, "HSE06, relaxed": 8.0}, "range_in_decades": 1.7, "H's_rate_over_D's": 1.1}, "400 °C": {"prefactor_THz": 170.0, "log10_of_the_rate_per_second": {"r²SCAN": 9.6, "HSE06": 9.3, "DD-PBE0": 9.2, "HISS": 8.2, "HSE06, relaxed": 9.3}, "range_in_decades": 1.4, "H's_rate_over_D's": 1.1}}}, {"hop": "the proton moves to another O", "saddles_on_the_way": 2, "H_moves_Å": [2.45], "film's_change": {"furthest_move": "Zn by 1.49 Å", "move_over_0.5_Å": "1 Zn", "bonds_broken": "1 Zn–O", "bonds_made": "2 Zn–O"}, "saddle": {"its_unstable_mode_moves_most": "H", "hydrogen": [{"nearest_O_Å": 1.144, "next_O_Å": 1.31, "between_those_O_Å": 2.44, "nearest_O's_metals": "Zn at 2.03 Å (4 O), In at 2.20 Å (5 O), In at 2.28 Å (6 O)", "Bader_charge_e": 0.6}], "atoms_within_3.5_Å_of_the_moving_H_xyz": "H 0.00 0.00 0.00; O -0.13 -0.04 1.14; O 0.19 0.33 -1.26; In -1.89 1.16 0.57; Ga 2.00 -0.07 -1.20; Zn 1.85 0.26 1.44; O -1.46 -1.97 -0.38; O 2.23 -1.21 0.24; In -0.43 -2.28 1.46; Zn 1.11 2.60 -0.37; O -0.69 2.90 0.35; O 2.63 1.50 -0.43; In -1.33 0.41 -2.89; O -2.36 1.74 -1.58; In -0.27 -2.93 -1.89; O -3.49 -0.14 0.22", "imaginary_wavenumber_cm⁻¹": 447}, "end": {"hydrogen_is": "a hydroxyl", "hydrogen": [{"nearest_O_Å": 0.975, "next_O_Å": 2.0, "between_those_O_Å": 2.88, "nearest_O's_metals": "In at 2.15 Å (6 O), Ga at 2.21 Å (5 O), In at 2.25 Å (6 O)", "Bader_charge_e": 0.59}]}, "end_over_the_start_eV": {"r²SCAN": 0.64, "HSE06": 0.66, "DD-PBE0": 0.66, "HISS": 0.64, "HSE06, relaxed": 0.65}, "barrier_eV": {"r²SCAN": 0.86, "HSE06": 0.81, "DD-PBE0": 0.82, "HISS": 0.82, "HSE06, relaxed": 0.81}, "barrier's_range_across_methods": {"eV": 0.05, "percent_of_their_mean": 6}, "zero-point_change_eV": -0.1, "other_saddles_that_slow_it": [{"over_r²SCAN's_highest_eV": {"r²SCAN": -0.01, "HSE06": -0.01, "DD-PBE0": -0.01, "HISS": -0.02}, "imaginary_wavenumber_cm⁻¹": 62, "zero-point_change_eV": 0.0, "prefactor_THz": {"100 °C": 5.5, "250 °C": 5.5, "400 °C": 5.5}}], "rates": {"100 °C": {"prefactor_THz": 270.0, "log10_of_the_rate_per_second": {"r²SCAN": 1.2, "HSE06": 1.9, "DD-PBE0": 1.9, "HISS": 2.0, "HSE06, relaxed": 1.9}, "range_in_decades": 0.8, "H's_rate_over_D's": 1.1}, "250 °C": {"prefactor_THz": 120.0, "log10_of_the_rate_per_second": {"r²SCAN": 4.5, "HSE06": 5.0, "DD-PBE0": 5.0, "HISS": 5.0, "HSE06, relaxed": 5.0}, "range_in_decades": 0.6, "H's_rate_over_D's": 1.1}, "400 °C": {"prefactor_THz": 79.0, "log10_of_the_rate_per_second": {"r²SCAN": 6.3, "HSE06": 6.7, "DD-PBE0": 6.7, "HISS": 6.7, "HSE06, relaxed": 6.7}, "range_in_decades": 0.4, "H's_rate_over_D's": 1.1}}, "notes": ["Its rates, and H's over D's (in r²SCAN), count the other saddle given too, while the barrier and the prefactor beside them are those of r²SCAN's highest alone. A height over it is from single points at both saddles, as the search left them, with spin tested only at a narrow gap. Relaxed HSE06 takes HSE06's."]}, {"hop": "the proton moves to another O", "saddles_on_the_way": 2, "H_moves_Å": [3.21], "film's_change": {"furthest_move": "O by 0.57 Å", "move_over_0.5_Å": "1 O", "bonds_broken": "1 In–O", "bonds_made": "1 In–O and 1 Ga–O"}, "saddle": {"its_unstable_mode_moves_most": "H", "hydrogen": [{"nearest_O_Å": 1.168, "next_O_Å": 1.25, "between_those_O_Å": 2.33, "nearest_O's_metals": "Ga at 1.91 Å (5 O), In at 2.12 Å (6 O)", "Bader_charge_e": 0.59}], "atoms_within_3.5_Å_of_the_moving_H_xyz": "H 0.00 0.00 0.00; O -0.91 0.70 0.21; O 0.52 -1.14 0.08; Ga -1.54 -1.10 0.40; In 0.51 2.14 0.81; O 2.02 1.51 -0.80; In 1.57 -1.32 1.94; O 1.72 0.95 2.12; In 0.64 1.51 -2.53; In 1.80 -1.95 -1.46; O -1.49 -1.77 2.13; O -0.33 2.89 -1.24; O -2.13 -2.27 -0.91; O 1.67 -0.37 -2.87", "imaginary_wavenumber_cm⁻¹": 721}, "end": {"hydrogen_is": "a hydroxyl", "hydrogen": [{"nearest_O_Å": 0.971, "next_O_Å": 1.95, "between_those_O_Å": 2.65, "nearest_O's_metals": "Ga at 2.01 Å (5 O), In at 2.20 Å (6 O), Zn at 2.26 Å (5 O)", "Bader_charge_e": 0.57}]}, "end_over_the_start_eV": {"r²SCAN": 0.26, "HSE06": 0.25, "DD-PBE0": 0.25, "HISS": 0.26, "HSE06, relaxed": 0.25}, "barrier_eV": {"r²SCAN": 0.88, "HSE06": 0.88, "DD-PBE0": 0.89, "HISS": 0.95, "HSE06, relaxed": 0.87}, "barrier's_range_across_methods": {"eV": 0.08, "percent_of_their_mean": 9}, "zero-point_change_eV": -0.11, "rates": {"100 °C": {"prefactor_THz": 1200.0, "log10_of_the_rate_per_second": {"r²SCAN": 3.2, "HSE06": 3.3, "DD-PBE0": 3.1, "HISS": 2.2, "HSE06, relaxed": 3.3}, "range_in_decades": 1.1, "H's_rate_over_D's": 3.8}, "250 °C": {"prefactor_THz": 450.0, "log10_of_the_rate_per_second": {"r²SCAN": 6.2, "HSE06": 6.2, "DD-PBE0": 6.1, "HISS": 5.5, "HSE06, relaxed": 6.3}, "range_in_decades": 0.8, "H's_rate_over_D's": 2.6}, "400 °C": {"prefactor_THz": 270.0, "log10_of_the_rate_per_second": {"r²SCAN": 7.9, "HSE06": 7.9, "DD-PBE0": 7.8, "HISS": 7.3, "HSE06, relaxed": 7.9}, "range_in_decades": 0.6, "H's_rate_over_D's": 2.2}}}, {"hop": "the proton moves to another O", "saddles_on_the_way": 2, "H_moves_Å": [3.97], "film's_change": {"furthest_move": "In by 0.95 Å", "move_over_0.5_Å": "1 In", "bonds_broken": "3 In–O", "bonds_made": "2 In–O, 1 Ga–O and 1 Zn–O"}, "saddle": {"its_unstable_mode_moves_most": "H", "hydrogen": [{"nearest_O_Å": 1.174, "next_O_Å": 1.27, "between_those_O_Å": 2.42, "nearest_O's_metals": "Ga at 2.03 Å (5 O), Zn at 2.06 Å (5 O), In at 2.27 Å (6 O)", "Bader_charge_e": 0.57}], "atoms_within_3.5_Å_of_the_moving_H_xyz": "H 0.00 0.00 0.00; O -0.41 0.83 0.72; O 0.17 -1.12 -0.58; Zn 1.54 1.36 0.33; In -1.58 -1.11 0.84; Ga -1.47 1.74 -0.76; O 0.32 1.98 -1.43; Ga 1.96 -1.55 -0.35; O -2.39 0.03 -0.98; O 2.81 0.00 0.16; O -0.39 -1.72 2.48; In -1.51 -1.06 -2.54; Zn 1.49 -1.42 2.47; O 0.32 -0.26 -3.38", "imaginary_wavenumber_cm⁻¹": 726}, "end": {"hydrogen_is": "a hydroxyl", "hydrogen": [{"nearest_O_Å": 0.972, "next_O_Å": 2.27, "between_those_O_Å": 3.09, "nearest_O's_metals": "Ga at 2.12 Å (5 O), Zn at 2.14 Å (5 O), In at 2.29 Å (6 O)", "Bader_charge_e": 0.59}]}, "end_over_the_start_eV": {"r²SCAN": 0.15, "HSE06": 0.09, "DD-PBE0": 0.09, "HISS": 0.04, "HSE06, relaxed": 0.09}, "barrier_eV": {"r²SCAN": 0.94, "HSE06": 0.87, "DD-PBE0": 0.88, "HISS": 0.89, "HSE06, relaxed": 0.87}, "barrier's_range_across_methods": {"eV": 0.07, "percent_of_their_mean": 7}, "zero-point_change_eV": -0.08, "rates": {"100 °C": {"prefactor_THz": 29.0, "log10_of_the_rate_per_second": {"r²SCAN": 0.8, "HSE06": 1.7, "DD-PBE0": 1.6, "HISS": 1.4, "HSE06, relaxed": 1.7}, "range_in_decades": 0.9, "H's_rate_over_D's": 3.3}, "250 °C": {"prefactor_THz": 14.0, "log10_of_the_rate_per_second": {"r²SCAN": 4.1, "HSE06": 4.7, "DD-PBE0": 4.7, "HISS": 4.5, "HSE06, relaxed": 4.7}, "range_in_decades": 0.6, "H's_rate_over_D's": 2.4}, "400 °C": {"prefactor_THz": 9.0, "log10_of_the_rate_per_second": {"r²SCAN": 5.9, "HSE06": 6.4, "DD-PBE0": 6.4, "HISS": 6.3, "HSE06, relaxed": 6.4}, "range_in_decades": 0.5, "H's_rate_over_D's": 2.1}}}]}, {"charge": "−1", "start": {"hydrogen_is": "H on metal", "hydrogen": [{"nearest_O_Å": 2.322, "its_metals": "In at 1.73 Å (5 O)", "Bader_charge_e": -0.34}]}, "search": "22 relaxations at neighbouring places, 11 NEBs and 19 saddles", "ionising": "It can give electrons to the conduction band, as it becomes a hydroxyl. In r²SCAN the lowest such way found has its top 0.48 eV over the start. That is only an upper bound, and has no rate, since the band lies well over its true edge at this k-point. That way is lower than any hop that was found at this charge, so in r²SCAN it would probably ionise first.", "hops": [{"hop": "H moves among the metals", "saddles_on_the_way": 1, "H_moves_Å": [2.51], "film's_change": {"furthest_move": "O by 0.61 Å", "move_over_0.5_Å": "1 O", "bonds_broken": "1 In–O", "bonds_made": "1 In–O"}, "saddle": {"its_unstable_mode_moves_most": "H", "hydrogen": [{"nearest_O_Å": 2.359, "its_metals": "Ga at 1.74 Å (4 O)", "Bader_charge_e": -0.47}], "atoms_within_3.5_Å_of_the_moving_H_xyz": "H 0.00 0.00 0.00; Ga 1.37 0.83 0.68; Zn -0.07 -1.15 2.02; O 1.77 -1.03 1.16; O 0.22 2.33 0.35; Zn -1.32 1.53 1.30; O -0.88 -2.26 -0.86; O 2.53 0.59 -0.88; O -2.69 0.56 0.30; O -0.05 0.68 2.84; Ga -0.56 -1.47 -2.49; O -0.90 0.34 -2.81; In 2.29 -1.70 -0.85; In 1.22 1.25 -2.43; O 1.29 -1.23 -2.70; Zn -2.67 0.70 -1.70; O -1.93 -2.01 1.72", "imaginary_wavenumber_cm⁻¹": 224}, "end": {"hydrogen_is": "H on metal", "hydrogen": [{"nearest_O_Å": 2.416, "its_metals": "Zn at 1.61 Å (4 O), Zn at 1.72 Å (3 O)", "Bader_charge_e": -0.4}]}, "end_over_the_start_eV": {"r²SCAN": 0.49, "HSE06": 0.57, "DD-PBE0": 0.58, "HISS": 0.71, "HSE06, relaxed": 0.55}, "barrier_eV": {"r²SCAN": 0.75, "HSE06": 0.86, "DD-PBE0": 0.87, "HISS": 1.08, "HSE06, relaxed": 0.84}, "barrier's_range_across_methods": {"eV": 0.33, "percent_of_their_mean": 38}, "zero-point_change_eV": -0.08, "rates": {"100 °C": {"prefactor_THz": 270.0, "log10_of_the_rate_per_second": {"r²SCAN": 4.3, "HSE06": 2.9, "DD-PBE0": 2.6, "HISS": -0.2, "HSE06, relaxed": 3.0}, "range_in_decades": 4.5, "H's_rate_over_D's": 1.4}, "250 °C": {"prefactor_THz": 180.0, "log10_of_the_rate_per_second": {"r²SCAN": 7.0, "HSE06": 6.0, "DD-PBE0": 5.8, "HISS": 3.8, "HSE06, relaxed": 6.1}, "range_in_decades": 3.2, "H's_rate_over_D's": 1.3}, "400 °C": {"prefactor_THz": 150.0, "log10_of_the_rate_per_second": {"r²SCAN": 8.6, "HSE06": 7.8, "DD-PBE0": 7.6, "HISS": 6.1, "HSE06, relaxed": 7.9}, "range_in_decades": 2.5, "H's_rate_over_D's": 1.3}}}]}], "note_on_the_runs": "A run of rough relaxations has up to four, with the time of all and the steps of the longest.", "run_times": ["rough r²SCAN relaxations of a search, in our DFT code, 10 runs (163 atoms): 126 to 312 s each on 8 vCPUs (AMD EPYC).", "rough r²SCAN bands, with their saddles and descents, in our DFT code, 44 runs (163 atoms): 65 to 1,572 s each on 8 vCPUs (AMD EPYC, Intel Xeon).", "a rough r²SCAN saddle and its descents, in our DFT code (163 atoms): 618 s on 4 vCPUs (Intel Xeon).", "r²SCAN saddle search and single point, in our DFT code, 6 runs (163 atoms): 182 to 662 s each on 8 vCPUs (AMD EPYC, Intel Xeon).", "single points in HSE06, DD-PBE0, HISS, with the search for lower states, in our DFT code, 2 runs (163 atoms): 38 to 41 s each on one H100.", "HSE06 saddle search and single point, in our DFT code (163 atoms): 28 s on one H100.", "r²SCAN relaxation and single point, in our DFT code, 5 runs (163 atoms): 135 to 401 s each on 8 vCPUs (AMD EPYC, AMD EPYC 9755).", "HSE06 relaxation and single point, in our DFT code (163 atoms): 22 s on one H100.", "the whole cell's rough r²SCAN force constants, by finite differences, in our DFT code, 6 runs (163 atoms): 10,261 to 16,231 s each on 4 vCPUs (AMD EPYC, Intel Xeon).", "the whole cell's rough r²SCAN force constants, by finite differences, in our DFT code, 2 runs (163 atoms): 170 to 175 s each on one H100.", "single points in HSE06, DD-PBE0, HISS, with the search for lower states, in our DFT code, 8 runs (163 atoms): 576 to 1,347 s each on 16 vCPUs (AMD EPYC, Intel Xeon).", "HSE06 saddle search and single point, in our DFT code, 4 runs (163 atoms): 518 to 1,174 s each on 16 vCPUs (AMD EPYC, Intel Xeon).", "HSE06 relaxation and single point, in our DFT code, 4 runs (163 atoms): 363 to 460 s each on 16 vCPUs (AMD EPYC).", "single points in r²SCAN, HSE06, DD-PBE0, HISS, with the search for lower states, in our DFT code, 2 runs (163 atoms): 46 to 78 s each on one H100."]}